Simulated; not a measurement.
{"material": "amorphous Zr₅₀Ti₃₃W₁₇ oxide", "nominal_atomic_percent": {"O": 68.45, "Ti": 10.41, "W": 5.36, "Zr": 15.77}, "how_its_cells_were_made": "The learned potential PET-MAD-S 1.6 cooled 6 melts of about 102 atoms (starting temperature 3300 to 4100 K) at 73 to 91 K/ps, with its pressure corrected to DFT's, to 45% of their starting temperature, and then to 300 K in a few ps. VASP, in r²SCAN+rVV10 without spin, then relaxed each glass's atoms and volume at 0 K. Springs kept the hot anions from pairing. So fast a quench leaves more disorder than a real glass has, and the composition may really crystallise or unmix.", "cell": "Number 2 of 6. One cell's values scatter about the glass's.", "atoms_in_the_cell": {"O": 70, "Ti": 10, "W": 6, "Zr": 16}, "structure": {"method": "A learned potential's quench, last relaxed in r²SCAN+rVV10 by our DFT code.", "cubic_cell_side_angstrom": 10.883, "positions_angstrom": {"O": [[8.97, 7.15, 9.12], [5.21, 2.67, 8.99], [3.27, 9.72, 1.55], [1.46, 4.69, 8.12], [3.52, 0.44, 7.06], [0.04, 5.47, 10.53], [3.04, 4.46, 10.6], [9.88, 8.95, 7.4], [4.4, 9.7, 10.02], [4.84, 7.36, 2.29], [1.09, 10.58, 4.22], [10.52, 7.15, 2.02], [2.08, 4.35, 5.15], [8.59, 0.89, 6.39], [4.07, 6.82, 10.71], [0.67, 1.07, 0.52], [1.78, 2.33, 3.8], [6.48, 7.84, 10.12], [2.18, 2.25, 9.15], [7.02, 4.05, 6.72], [8.08, 10.26, 9.19], [5.5, 8.07, 4.92], [3.99, 1.94, 4.78], [10.79, 8.29, 4.26], [1.76, 8.09, 10.87], [5.77, 5.96, 8.52], [1.34, 9.77, 6.57], [5.89, 0.37, 7.73], [4.23, 4.54, 6.85], [1.93, 5.99, 1.43], [8.54, 6.84, 6.17], [0.67, 7.3, 8.59], [10.8, 0.84, 8.05], [10.65, 9.58, 9.87], [2.89, 7.39, 5.59], [7.36, 3.86, 9.46], [5.05, 0.83, 2.2], [5.8, 0.76, 10.45], [10.27, 3.29, 9.26], [6.1, 9.34, 1.39], [3.79, 5.52, 3.63], [0.52, 9.49, 1.73], [7.1, 9.26, 6.56], [8.59, 9.64, 4.4], [3.29, 0.93, 0.13], [3.32, 3.48, 2.06], [1.06, 2.3, 6.3], [2.41, 8.06, 3.27], [6.18, 3.01, 1.01], [8.97, 3.65, 1.88], [7.37, 2.1, 3.44], [6.08, 5.41, 1.59], [8.49, 5.84, 0.64], [3.23, 6.69, 8.42], [7.85, 5.15, 4.29], [8.61, 8.68, 0.76], [9.23, 0.17, 2.4], [0.55, 3.39, 1.32], [5.38, 3.51, 3.69], [2.05, 10.36, 9.05], [7.89, 7.63, 2.99], [3.52, 10.0, 4.85], [9.53, 5.29, 7.69], [0.44, 6.49, 6.17], [10.17, 2.07, 3.78], [4.85, 8.57, 7.75], [6.27, 0.27, 4.86], [0.05, 4.74, 3.64], [9.82, 3.66, 5.8], [8.38, 1.74, 0.02]], "Ti": [[8.44, 4.88, 6.0], [5.55, 1.56, 3.77], [5.61, 4.2, 7.88], [4.03, 7.36, 3.93], [3.42, 3.6, 3.91], [1.35, 7.75, 1.78], [1.47, 8.87, 4.77], [7.6, 10.72, 7.5], [8.92, 8.84, 9.91], [0.78, 2.96, 8.19]], "W": [[0.48, 10.1, 8.14], [6.77, 2.35, 10.42], [0.4, 3.33, 4.68], [4.95, 7.46, 9.17], [10.21, 7.07, 7.44], [4.79, 10.39, 0.87]], "Zr": [[2.33, 0.79, 5.31], [3.98, 5.44, 1.48], [9.6, 9.01, 2.65], [9.1, 5.04, 9.69], [2.2, 2.71, 0.38], [5.0, 9.95, 6.17], [4.06, 0.81, 8.94], [7.14, 4.1, 2.75], [7.51, 8.03, 4.96], [9.95, 1.84, 1.53], [2.52, 5.74, 6.67], [10.4, 5.18, 1.64], [8.53, 0.77, 4.42], [6.9, 7.31, 1.26], [1.68, 10.22, 0.22], [1.95, 6.16, 9.99]]}}, "density": {"method": "The volume that VASP's r²SCAN+rVV10 gave after the learned potential's quench.", "known_error": "It was 4% from the measured density (root mean square) in 45 oxide glasses and dense films.", "g_per_cm3": 5.36}, "thermal_conductivity": {"method": "Calculated by the harmonic theory of Allen and Feldman, in r²SCAN+rVV10 without spin, by our plane-wave PAW DFT code. That relaxed the cell's atoms again at its volume, to 0.003 eV/Å, and found its force constants by perturbation theory, at 500 eV and Γ. They were interpolated to 4×4×4 wavevectors, with the long-ranged forces of the Born charges. A mode's diffusivity sums its couplings to the others by the heat flux, and we gave that sum's delta function a Gaussian's standard deviation of 1.1 meV, which is four spacings of the lower half of the modes. The modes have Bose–Einstein statistics, and the structure is frozen at every temperature. Anharmonicity, the long free paths of sound waves, any electrons' heat and a film's interfaces are left out.", "known_error": "It usually reads low, and it failed its check on films. For about 55 bulk oxide glasses at room temperature, it gave a median 0.8 of the measured value, and 0.65 to 1.1 for eight in ten. About a quarter of those were measured as diffusivities, which we multiplied by our own heat capacities. For 19 oxide and nitride films the median was 0.8 too, but that range was 0.5 to 1.6, and it predicted the changes between one laboratory's films no better than assuming none. In–Zn and In–Ga–Zn oxides read 0.45 to 0.75, and no oxide of Hf or Zr could be checked. Other temperatures are nearly unchecked, and the cold values can be much lower still, as Si₃N₄'s was at 100 K.", "cautions": ["Some of these results are doubtful; see the notes after them."], "at_300_k_w_per_m_k": 0.939, "along_x_y_and_z_at_300_k_w_per_m_k": [0.95, 0.929, 0.94], "by_temperature_w_per_m_k": {"100 K": 0.457, "150 K": 0.641, "200 K": 0.774, "250 K": 0.87, "300 K": 0.939, "400 K": 1.03, "500 K": 1.08, "600 K": 1.11}, "notes_on_the_results": {"cautions": ["In this cell, some interpolated modes away from Γ are imaginary, and are left out."]}}, "dielectric_response": {"method": "Perturbation theory in r²SCAN+rVV10 by our DFT code, on a shifted 2×2×2 mesh, with the ions' part from the harmonic modes at Γ. One soft mode can dominate that part in a cell.", "known_error": "These weren't themselves checked against measurements. In 356 oxide cells both constants were a median 2% above those of a method in VASP, whose static constant erred by about 25% against measured oxides. That one was 1.6 to 1.8 times too high for five of nine films with much La or Zr, and only 0.4 to 0.6 of the four highest measured constants, those of Nb₂O₅, SrTa₂O₆, LaLuO₃ and a bismuth borate.", "electronic_dielectric_constant": 4.78, "static_dielectric_constant": 22.1, "mean_born_charges_e": {"O": -2.49, "Ti": 4.88, "W": 6.33, "Zr": 5.49}}, "run_times": ["r²SCAN+rVV10 relaxation, perturbation theory with a field and Allen–Feldman sums in our DFT code (102 atoms): 590 s on 16 vCPUs (AMD EPYC)."]}